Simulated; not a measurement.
{"material": "amorphous Al₀.₈Ca₀.₂O₀.₈₅N₀.₃₇ on 4H-SiC", "family": "amorphous insulators on GaN and silicon carbide", "design": {"channel": "4H-SiC", "host": "Al", "guest": "Ca", "share": 0.2, "nitrogen": 0.3}, "what": "one periodic stack of amorphous Al₀.₈Ca₀.₂O₀.₈₅N₀.₃₇ and 4H-SiC(0001), with two interfaces", "formula": "Al43Ca11C120H24N23O53Si120", "method": "Quenched from the melt with the learned potential PET-MAD, and partly relaxed in r²SCAN with the channel's inner planes held. The barriers use this stack's line-up, HSE06 edges for the channel, and dielectric-dependent PBE0 edges for the vibrating glass. The channel is two mirrored halves, whose backs are capped with hydrogen and face each other across a gap.", "check_against_measurements": {"summary": "Barriers for holes were compared with 18 photoemission values from three groups, mostly of simple oxides on GaN. A change of insulator within one group's values was 0.63 eV off, against 1.03 eV for predicting no change, but among the metal oxides alone it was hardly better than predicting no change. Barriers for electrons failed the same check (1.6 eV off, no better than no change), and oxynitrides, the interface's own dipole and the other properties are unchecked.", "properties": {"barrier for holes": {"bar": "missed, with an error in a change of 0.63 eV, where 0.5 was allowed and predicting no change gives 1.03", "least_change_taken_as_resolved": "0.65 eV"}}, "failed": {"barrier for electrons": "an error in a change of 1.63 eV, against a bar of 0.50 and 1.60 for predicting no change"}}, "known_limit": "Against 12 measured cases on GaN and SiC, ten of this method's conduction edges were within about 0.8 eV, as often high as low. MgO's was about 3 eV too low, and that of an oxide of Al and Ti 1.5 eV too high. So a change in the barrier for electrons between insulators was no better than predicting none.", "caveats": ["By our own rule, a cell is partly crystallised if its cations' strongest Bragg peak is over half a perfect crystal's. Glassy ones have 0.15 to 0.4 of it, and some lie between.", "The hybrid's gaps of these glasses can miss those of real films by about 2 eV either way. Silica's is 9.9 eV against a measured 8.9 (Afanas'ev and Stesmans, 2000), and MgO's barriers on GaN are 2.3 eV for holes and 0.1 for electrons, against a measured 1.2 and 2.8 (Supardan and colleagues, 2019)."], "against_photoemission": "This very pair wasn't compared. In the check's Al₂O₃ on 4H-SiC, the insulator's conduction edge over the channel's valence edge is 0.82 eV below one group's measured value, and the barrier for holes is 0.71 eV above one group's measured value. Nitrogen moves the valence edge, and this design may miss by another amount.", "quench_ps": 13.8, "partly_crystallised": false, "strongest_bragg_peak_of_the_cations": 0.308, "barriers_ev": {"electrons": -0.386, "holes": 2.253}, "r2scan_gap_at_one_k_point_ev": 1.681, "largest_force_left_ev_angstrom": 0.068, "structure_from_learned_potential": {"lattice_angstrom": [[9.228, 5.328, 0.0], [-9.228, 5.328, 0.0], [0.0, 0.0, 46.366]], "sites_fractional": [["Si", 0.9987, 0.5026, 0.5922], ["Si", 0.1687, 0.8405, 0.5956], ["Si", 0.9975, 0.0027, 0.5916], ["Si", 0.1667, 0.3394, 0.5921], ["Si", 0.3341, 0.6697, 0.5923], ["Si", 0.3365, 0.171, 0.5894], ["Si", 0.4997, 0.5021, 0.5906], ["Si", 0.6668, 0.8445, 0.5916], ["Si", 0.499, 0.0054, 0.5918], ["Si", 0.6689, 0.342, 0.5907], ["Si", 0.8334, 0.6734, 0.5922], ["Si", 0.8317, 0.1724, 0.5904], ["C", 0.1667, 0.671, 0.5797], ["C", 0.3324, 0.0027, 0.5777], ["C", 0.1677, 0.1716, 0.5781], ["C", 0.3338, 0.5033, 0.578], ["C", 0.4979, 0.8372, 0.5779], ["C", 0.5018, 0.3383, 0.5764], ["C", 0.666, 0.6728, 0.5787], ["C", 0.8335, 0.0058, 0.5769], ["C", 0.6661, 0.173, 0.5772], ["C", 0.8352, 0.5075, 0.5778], ["C", 0.0007, 0.8366, 0.5788], ["C", 0.001, 0.3383, 0.5776], ["Si", 0.1665, 0.6679, 0.538], ["Si", 0.3326, 0.9997, 0.5371], ["Si", 0.1665, 0.1674, 0.5371], ["Si", 0.3331, 0.5004, 0.537], ["Si", 0.4994, 0.834, 0.5372], ["Si", 0.5004, 0.3339, 0.5362], ["Si", 0.6668, 0.668, 0.5372], ["Si", 0.8333, 0.0009, 0.5367], ["Si", 0.6664, 0.1676, 0.5368], ["Si", 0.834, 0.5015, 0.537], ["Si", 0.0004, 0.8336, 0.5377], ["Si", 0.0004, 0.3342, 0.5369], ["C", 0.1667, 0.5, 0.5233], ["C", 0.3333, 0.8333, 0.5233], ["C", 0.1667, 1.0, 0.5233], ["C", 0.3333, 0.3333, 0.5233], ["C", 0.5, 0.6667, 0.5233], ["C", 0.5, 0.1667, 0.5233], ["C", 0.6667, 0.5, 0.5233], ["C", 0.8333, 0.8333, 0.5233], ["C", 0.6667, 1.0, 0.5233], ["C", 0.8333, 0.3333, 0.5233], ["C", 0.0, 0.6667, 0.5233], ["C", 0.0, 0.1667, 0.5233], ["Si", 0.1667, 0.5, 0.4824], ["Si", 0.3333, 0.8333, 0.4824], ["Si", 0.1667, 1.0, 0.4824], ["Si", 0.3333, 0.3333, 0.4824], ["Si", 0.5, 0.6667, 0.4824], ["Si", 0.5, 0.1667, 0.4824], ["Si", 0.6667, 0.5, 0.4824], ["Si", 0.8333, 0.8333, 0.4824], ["Si", 0.6667, 1.0, 0.4824], ["Si", 0.8333, 0.3333, 0.4824], ["Si", 0.0, 0.6667, 0.4824], ["Si", 0.0, 0.1667, 0.4824], ["C", 0.1667, 0.6667, 0.4688], ["C", 0.3333, 0.0, 0.4688], ["C", 0.1667, 0.1667, 0.4688], ["C", 0.3333, 0.5, 0.4688], ["C", 0.5, 0.8333, 0.4688], ["C", 0.5, 0.3333, 0.4688], ["C", 0.6667, 0.6667, 0.4688], ["C", 0.8333, 0.0, 0.4688], ["C", 0.6667, 0.1667, 0.4688], ["C", 0.8333, 0.5, 0.4688], ["C", 0.0, 0.8333, 0.4688], ["C", 0.0, 0.3333, 0.4688], ["Si", 0.1667, 0.6667, 0.4281], ["Si", 0.3333, 0.0, 0.4281], ["Si", 0.1667, 0.1667, 0.4281], ["Si", 0.3333, 0.5, 0.4281], ["Si", 0.5, 0.8333, 0.4281], ["Si", 0.5, 0.3333, 0.4281], ["Si", 0.6667, 0.6667, 0.4281], ["Si", 0.8333, 0.0, 0.4281], ["Si", 0.6667, 0.1667, 0.4281], ["Si", 0.8333, 0.5, 0.4281], ["Si", 0.0, 0.8333, 0.4281], ["Si", 0.0, 0.3333, 0.4281], ["C", 1.0, 0.5, 0.4147], ["C", 0.1667, 0.8333, 0.4147], ["C", 0.0, 0.0, 0.4147], ["C", 0.1667, 0.3333, 0.4147], ["C", 0.3333, 0.6667, 0.4147], ["C", 0.3333, 0.1667, 0.4147], ["C", 0.5, 0.5, 0.4147], ["C", 0.6667, 0.8333, 0.4147], ["C", 0.5, 1.0, 0.4147], ["C", 0.6667, 0.3333, 0.4147], ["C", 0.8333, 0.6667, 0.4147], ["C", 0.8333, 0.1667, 0.4147], ["Si", 1.0, 0.5, 0.3738], ["Si", 0.1667, 0.8333, 0.3738], ["Si", 0.0, 0.0, 0.3738], ["Si", 0.1667, 0.3333, 0.3738], ["Si", 0.3333, 0.6667, 0.3738], ["Si", 0.3333, 0.1667, 0.3738], ["Si", 0.5, 0.5, 0.3738], ["Si", 0.6667, 0.8333, 0.3738], ["Si", 0.5, 1.0, 0.3738], ["Si", 0.6667, 0.3333, 0.3738], ["Si", 0.8333, 0.6667, 0.3738], ["Si", 0.8333, 0.1667, 0.3738], ["C", 0.1667, 0.6667, 0.3602], ["C", 0.3333, 0.0, 0.3602], ["C", 0.1667, 0.1667, 0.3602], ["C", 0.3333, 0.5, 0.3602], ["C", 0.5, 0.8333, 0.3602], ["C", 0.5, 0.3333, 0.3602], ["C", 0.6667, 0.6667, 0.3602], ["C", 0.8333, 0.0, 0.3602], ["C", 0.6667, 0.1667, 0.3602], ["C", 0.8333, 0.5, 0.3602], ["C", 0.0, 0.8333, 0.3602], ["C", 0.0, 0.3333, 0.3602], ["H", 0.1667, 0.6667, 0.3371], ["H", 0.3333, 0.0, 0.3371], ["H", 0.1667, 0.1667, 0.3371], ["H", 0.3333, 0.5, 0.3371], ["H", 0.5, 0.8333, 0.3371], ["H", 0.5, 0.3333, 0.3371], ["H", 0.6667, 0.6667, 0.3371], ["H", 0.8333, 0.0, 0.3371], ["H", 0.6667, 0.1667, 0.3371], ["H", 0.8333, 0.5, 0.3371], ["H", 0.0, 0.8333, 0.3371], ["H", 0.0, 0.3333, 0.3371], ["Si", 0.002, 0.5055, 0.9994], ["Si", 0.1661, 0.8365, 0.0015], ["Si", 0.9999, 0.0016, 0.0014], ["Si", 0.1679, 0.336, 0.0013], ["Si", 0.3336, 0.6673, 0.0008], ["Si", 0.3366, 0.17, 0.9994], ["Si", 0.5049, 0.5049, 0.9988], ["Si", 0.6704, 0.8372, 0.0019], ["Si", 0.5015, 0.0013, 0.0003], ["Si", 0.672, 0.3383, 0.9973], ["Si", 0.8327, 0.668, 0.999], ["Si", 0.835, 0.1702, 0.9991], ["C", 0.1681, 0.6707, 0.0135], ["C", 0.3339, 0.0019, 0.0138], ["C", 0.1683, 0.1686, 0.0134], ["C", 0.3353, 0.501, 0.0138], ["C", 0.5005, 0.8346, 0.0137], ["C", 0.5034, 0.3361, 0.012], ["C", 0.6695, 0.6685, 0.014], ["C", 0.8362, 0.0035, 0.0147], ["C", 0.667, 0.1697, 0.0127], ["C", 0.8352, 0.5033, 0.013], ["C", 0.9991, 0.8342, 0.0135], ["C", 0.003, 0.3393, 0.0134], ["Si", 0.1666, 0.6671, 0.0544], ["Si", 0.3337, 0.0005, 0.0545], ["Si", 0.167, 0.1672, 0.0544], ["Si", 0.3338, 0.5, 0.0544], ["Si", 0.5, 0.8336, 0.0545], ["Si", 0.5011, 0.3339, 0.0534], ["Si", 0.6673, 0.6664, 0.0543], ["Si", 0.834, 0.0008, 0.0547], ["Si", 0.6668, 0.1677, 0.0537], ["Si", 0.8331, 0.5002, 0.0538], ["Si", 0.9991, 0.833, 0.0545], ["Si", 0.0003, 0.3346, 0.0541], ["C", 0.1667, 0.5, 0.0678], ["C", 0.3333, 0.8333, 0.0678], ["C", 0.1667, 1.0, 0.0678], ["C", 0.3333, 0.3333, 0.0678], ["C", 0.5, 0.6667, 0.0678], ["C", 0.5, 0.1667, 0.0678], ["C", 0.6667, 0.5, 0.0678], ["C", 0.8333, 0.8333, 0.0678], ["C", 0.6667, 1.0, 0.0678], ["C", 0.8333, 0.3333, 0.0678], ["C", 0.0, 0.6667, 0.0678], ["C", 0.0, 0.1667, 0.0678], ["Si", 0.1667, 0.5, 0.1086], ["Si", 0.3333, 0.8333, 0.1086], ["Si", 0.1667, 1.0, 0.1086], ["Si", 0.3333, 0.3333, 0.1086], ["Si", 0.5, 0.6667, 0.1086], ["Si", 0.5, 0.1667, 0.1086], ["Si", 0.6667, 0.5, 0.1086], ["Si", 0.8333, 0.8333, 0.1086], ["Si", 0.6667, 1.0, 0.1086], ["Si", 0.8333, 0.3333, 0.1086], ["Si", 0.0, 0.6667, 0.1086], ["Si", 0.0, 0.1667, 0.1086], ["C", 0.1667, 0.6667, 0.1222], ["C", 0.3333, 0.0, 0.1222], ["C", 0.1667, 0.1667, 0.1222], ["C", 0.3333, 0.5, 0.1222], ["C", 0.5, 0.8333, 0.1222], ["C", 0.5, 0.3333, 0.1222], ["C", 0.6667, 0.6667, 0.1222], ["C", 0.8333, 0.0, 0.1222], ["C", 0.6667, 0.1667, 0.1222], ["C", 0.8333, 0.5, 0.1222], ["C", 0.0, 0.8333, 0.1222], ["C", 0.0, 0.3333, 0.1222], ["Si", 0.1667, 0.6667, 0.1629], ["Si", 0.3333, 0.0, 0.1629], ["Si", 0.1667, 0.1667, 0.1629], ["Si", 0.3333, 0.5, 0.1629], ["Si", 0.5, 0.8333, 0.1629], ["Si", 0.5, 0.3333, 0.1629], ["Si", 0.6667, 0.6667, 0.1629], ["Si", 0.8333, 0.0, 0.1629], ["Si", 0.6667, 0.1667, 0.1629], ["Si", 0.8333, 0.5, 0.1629], ["Si", 0.0, 0.8333, 0.1629], ["Si", 0.0, 0.3333, 0.1629], ["C", 1.0, 0.5, 0.1764], ["C", 0.1667, 0.8333, 0.1764], ["C", 0.0, 0.0, 0.1764], ["C", 0.1667, 0.3333, 0.1764], ["C", 0.3333, 0.6667, 0.1764], ["C", 0.3333, 0.1667, 0.1764], ["C", 0.5, 0.5, 0.1764], ["C", 0.6667, 0.8333, 0.1764], ["C", 0.5, 1.0, 0.1764], ["C", 0.6667, 0.3333, 0.1764], ["C", 0.8333, 0.6667, 0.1764], ["C", 0.8333, 0.1667, 0.1764], ["Si", 1.0, 0.5, 0.2172], ["Si", 0.1667, 0.8333, 0.2172], ["Si", 0.0, 0.0, 0.2172], ["Si", 0.1667, 0.3333, 0.2172], ["Si", 0.3333, 0.6667, 0.2172], ["Si", 0.3333, 0.1667, 0.2172], ["Si", 0.5, 0.5, 0.2172], ["Si", 0.6667, 0.8333, 0.2172], ["Si", 0.5, 1.0, 0.2172], ["Si", 0.6667, 0.3333, 0.2172], ["Si", 0.8333, 0.6667, 0.2172], ["Si", 0.8333, 0.1667, 0.2172], ["C", 0.1667, 0.6667, 0.2308], ["C", 0.3333, 0.0, 0.2308], ["C", 0.1667, 0.1667, 0.2308], ["C", 0.3333, 0.5, 0.2308], ["C", 0.5, 0.8333, 0.2308], ["C", 0.5, 0.3333, 0.2308], ["C", 0.6667, 0.6667, 0.2308], ["C", 0.8333, 0.0, 0.2308], ["C", 0.6667, 0.1667, 0.2308], ["C", 0.8333, 0.5, 0.2308], ["C", 0.0, 0.8333, 0.2308], ["C", 0.0, 0.3333, 0.2308], ["H", 0.1667, 0.6667, 0.2539], ["H", 0.3333, 0.0, 0.2539], ["H", 0.1667, 0.1667, 0.2539], ["H", 0.3333, 0.5, 0.2539], ["H", 0.5, 0.8333, 0.2539], ["H", 0.5, 0.3333, 0.2539], ["H", 0.6667, 0.6667, 0.2539], ["H", 0.8333, 0.0, 0.2539], ["H", 0.6667, 0.1667, 0.2539], ["H", 0.8333, 0.5, 0.2539], ["H", 0.0, 0.8333, 0.2539], ["H", 0.0, 0.3333, 0.2539], ["N", 1.0, 0.4385, 0.7956], ["N", 0.2147, 0.6216, 0.6835], ["Al", 0.5211, 0.1829, 0.6439], ["O", 0.4165, 0.1831, 0.871], ["Al", 0.3773, 0.5741, 0.8803], ["Al", 0.5159, 0.3247, 0.751], ["Ca", 0.6794, 0.996, 0.933], ["N", 0.8463, 0.1686, 0.9638], ["N", 0.201, 0.1498, 0.6727], ["N", 0.8326, 0.1788, 0.6278], ["Al", 0.3155, 0.653, 0.7163], ["Al", 0.6837, 0.5648, 0.7832], ["N", 0.5079, 0.0193, 0.6283], ["Al", 0.0025, 0.1695, 0.9503], ["Al", 0.0791, 0.1738, 0.6966], ["O", 0.3057, 0.9366, 0.9159], ["Al", 0.9717, 0.2565, 0.7809], ["Al", 0.9627, 0.1542, 0.8809], ["N", 0.0211, 0.9548, 0.7798], ["Al", 0.6642, 0.6876, 0.9476], ["O", 0.9636, 0.748, 0.7331], ["Al", 0.3346, 0.176, 0.7005], ["Al", 0.6619, 0.5142, 0.6442], ["N", 0.9144, 0.2933, 0.8646], ["Al", 0.7048, 0.8047, 0.8781], ["Al", 0.1989, 0.1315, 0.7854], ["O", 0.4755, 0.6376, 0.7126], ["N", 0.0243, 0.6351, 0.8492], ["O", 0.0104, 0.8182, 0.9093], ["Al", 0.1719, 0.594, 0.7812], ["Al", 0.9918, 0.1704, 0.6409], ["O", 0.0092, 0.0039, 0.9646], ["Ca", 0.8425, 0.2325, 0.7109], ["O", 0.6189, 0.9067, 0.6781], ["O", 0.6206, 0.2766, 0.7279], ["Ca", 0.9025, 0.9078, 0.8253], ["O", 0.3626, 0.147, 0.7702], ["Al", 0.3096, 0.254, 0.8563], ["Al", 0.3376, 0.0042, 0.9504], ["O", 0.1623, 0.8502, 0.9643], ["Ca", 0.3604, 0.8394, 0.6597], ["N", 0.1671, 0.3399, 0.6303], ["Al", 0.4624, 0.6339, 0.8275], ["O", 0.9805, 0.4844, 0.6277], ["Al", 0.2358, 0.375, 0.7421], ["O", 0.6595, 0.5527, 0.7465], ["O", 0.3199, 0.5377, 0.9152], ["O", 0.2707, 0.9929, 0.7121], ["N", 0.7624, 0.8462, 0.727], ["O", 0.8136, 0.6655, 0.6285], ["O", 0.2524, 0.5525, 0.7513], ["O", 0.6749, 0.8367, 0.9671], ["O", 0.3342, 0.1528, 0.9643], ["O", 0.669, 0.8695, 0.6263], ["O", 0.1674, 0.7572, 0.7755], ["Al", 0.004, 0.4831, 0.8752], ["Al", 0.4801, 0.4896, 0.6989], ["Al", 0.2245, 0.7056, 0.8449], ["O", 0.1731, 0.3322, 0.9642], ["Ca", 0.0187, 0.6467, 0.6633], ["O", 0.3563, 0.1846, 0.6256], ["Al", 0.7692, 0.6788, 0.7205], ["O", 0.9543, 0.1131, 0.9161], ["Al", 0.0794, 0.9068, 0.7116], ["O", 0.2998, 0.639, 0.8143], ["O", 0.351, 0.8862, 0.8554], ["O", 0.1408, 0.2195, 0.8683], ["N", 0.5147, 0.7482, 0.8609], ["O", 0.0589, 0.0517, 0.7246], ["Al", 0.1196, 0.9747, 0.6491], ["N", 0.173, 0.853, 0.6322], ["O", 0.5828, 0.3796, 0.7869], ["Al", 0.9237, 0.682, 0.8829], ["O", 0.8697, 0.1321, 0.7543], ["N", 0.6715, 0.3552, 0.6286], ["O", 0.3159, 0.6459, 0.9657], ["O", 0.005, 0.8487, 0.678], ["Al", 0.8213, 0.3327, 0.6459], ["Ca", 0.1863, 0.6772, 0.9302], ["Al", 0.6409, 0.5453, 0.8443], ["N", 0.8357, 0.6764, 0.9599], ["Al", 0.5602, 0.9419, 0.8589], ["O", 0.9306, 0.1512, 0.8127], ["N", 0.7817, 0.6987, 0.8636], ["O", 0.2645, 0.1782, 0.8214], ["Al", 0.0129, 0.7801, 0.7711], ["N", 0.9021, 0.5161, 0.905], ["O", 0.4839, 0.2602, 0.676], ["Al", 0.848, 0.5053, 0.9447], ["O", 0.0042, 0.5274, 0.9639], ["N", 0.3795, 0.3367, 0.7263], ["Ca", 0.7989, 0.8443, 0.661], ["Ca", 0.4956, 0.1947, 0.8154], ["O", 0.1609, 0.2816, 0.7761], ["N", 0.6717, 0.5458, 0.6863], ["Al", 0.3358, 0.4996, 0.9503], ["N", 0.7948, 0.9926, 0.863], ["Al", 0.8094, 0.1413, 0.8389], ["Al", 0.5954, 0.8306, 0.7126], ["Ca", 0.1363, 0.3633, 0.8314], ["O", 0.924, 0.1294, 0.677], ["O", 0.4992, 0.4833, 0.6265], ["O", 0.3546, 0.4496, 0.6712], ["Ca", 0.365, 0.9566, 0.751], ["O", 0.6261, 0.084, 0.8318], ["O", 0.3331, 0.6588, 0.6277], ["O", 0.8709, 0.641, 0.7937], ["O", 0.6658, 0.1804, 0.6702], ["Al", 0.6659, 0.0249, 0.6471], ["N", 0.5064, 0.5238, 0.9623], ["O", 0.4839, 0.9912, 0.9647], ["Ca", 0.6904, 0.2942, 0.8805], ["O", 0.5692, 0.0477, 0.8902], ["N", 0.9938, 0.0088, 0.6282], ["O", 0.4436, 0.8383, 0.7274], ["Al", 0.9086, 0.9875, 0.7489], ["O", 0.6967, 0.3615, 0.9623], ["O", 0.2043, 0.5631, 0.8698], ["N", 0.426, 0.4652, 0.8527], ["O", 0.0989, 0.3207, 0.7167], ["O", 0.7168, 0.4296, 0.8373], ["O", 0.6678, 0.7697, 0.9146], ["Al", 0.2491, 0.5211, 0.6547], ["Al", 0.9017, 0.5212, 0.8182], ["Al", 0.3123, 0.3049, 0.6465], ["O", 0.6157, 0.6376, 0.8104], ["Al", 0.667, 0.3531, 0.6926], ["O", 0.8537, 0.422, 0.6816], ["Al", 0.3879, 0.0146, 0.884], ["Al", 0.9979, 0.8459, 0.9454]]}, "structure_after_r2scan": {"lattice_angstrom": [[9.228, 5.328, 0.0], [-9.228, 5.328, 0.0], [0.0, 0.0, 46.366]], "sites_fractional": [["Si", 0.9969, 0.4978, 0.5916], ["Si", 0.1669, 0.8348, 0.595], ["Si", 0.9958, 0.9967, 0.5912], ["Si", 0.1649, 0.3338, 0.5916], ["Si", 0.3321, 0.664, 0.592], ["Si", 0.335, 0.1667, 0.5888], ["Si", 0.4988, 0.4982, 0.5903], ["Si", 0.6652, 0.8391, 0.5912], ["Si", 0.497, 0.9994, 0.5913], ["Si", 0.6668, 0.3364, 0.5902], ["Si", 0.8312, 0.6681, 0.5918], ["Si", 0.8303, 0.167, 0.59], ["C", 0.1654, 0.6663, 0.5795], ["C", 0.3309, 0.9985, 0.5775], ["C", 0.1659, 0.1667, 0.5779], ["C", 0.3324, 0.4987, 0.578], ["C", 0.4963, 0.832, 0.5778], ["C", 0.5003, 0.3343, 0.5763], ["C", 0.6649, 0.6689, 0.5785], ["C", 0.8323, 0.0012, 0.5767], ["C", 0.6646, 0.1679, 0.577], ["C", 0.8334, 0.5028, 0.5777], ["C", 0.999, 0.8316, 0.5786], ["C", 0.9995, 0.3339, 0.5774], ["Si", 0.1663, 0.667, 0.5378], ["Si", 0.3324, 0.9989, 0.537], ["Si", 0.1663, 0.1667, 0.5369], ["Si", 0.3329, 0.4996, 0.537], ["Si", 0.499, 0.833, 0.5371], ["Si", 0.5003, 0.3334, 0.5361], ["Si", 0.6665, 0.6674, 0.5372], ["Si", 0.8331, 0.0001, 0.5366], ["Si", 0.6661, 0.1668, 0.5367], ["Si", 0.8337, 0.5008, 0.5369], ["Si", 1.0, 0.8326, 0.5375], ["Si", 0.0002, 0.3335, 0.5368], ["C", 0.1667, 0.5, 0.5233], ["C", 0.3333, 0.8333, 0.5233], ["C", 0.1667, 1.0, 0.5233], ["C", 0.3333, 0.3333, 0.5233], ["C", 0.5, 0.6667, 0.5233], ["C", 0.5, 0.1667, 0.5233], ["C", 0.6667, 0.5, 0.5233], ["C", 0.8333, 0.8333, 0.5233], ["C", 0.6667, 1.0, 0.5233], ["C", 0.8333, 0.3333, 0.5233], ["C", 0.0, 0.6667, 0.5233], ["C", 0.0, 0.1667, 0.5233], ["Si", 0.1667, 0.5, 0.4824], ["Si", 0.3333, 0.8333, 0.4824], ["Si", 0.1667, 1.0, 0.4824], ["Si", 0.3333, 0.3333, 0.4824], ["Si", 0.5, 0.6667, 0.4824], ["Si", 0.5, 0.1667, 0.4824], ["Si", 0.6667, 0.5, 0.4824], ["Si", 0.8333, 0.8333, 0.4824], ["Si", 0.6667, 1.0, 0.4824], ["Si", 0.8333, 0.3333, 0.4824], ["Si", 0.0, 0.6667, 0.4824], ["Si", 0.0, 0.1667, 0.4824], ["C", 0.1667, 0.6667, 0.4688], ["C", 0.3333, 0.0, 0.4688], ["C", 0.1667, 0.1667, 0.4688], ["C", 0.3333, 0.5, 0.4688], ["C", 0.5, 0.8333, 0.4688], ["C", 0.5, 0.3333, 0.4688], ["C", 0.6667, 0.6667, 0.4688], ["C", 0.8333, 0.0, 0.4688], ["C", 0.6667, 0.1667, 0.4688], ["C", 0.8333, 0.5, 0.4688], ["C", 0.0, 0.8333, 0.4688], ["C", 0.0, 0.3333, 0.4688], ["Si", 0.1667, 0.6667, 0.4281], ["Si", 0.3333, 0.0, 0.4281], ["Si", 0.1667, 0.1667, 0.4281], ["Si", 0.3333, 0.5, 0.4281], ["Si", 0.5, 0.8333, 0.4281], ["Si", 0.5, 0.3333, 0.4281], ["Si", 0.6667, 0.6667, 0.4281], ["Si", 0.8333, 0.0, 0.4281], ["Si", 0.6667, 0.1667, 0.4281], ["Si", 0.8333, 0.5, 0.4281], ["Si", 0.0, 0.8333, 0.4281], ["Si", 0.0, 0.3333, 0.4281], ["C", 1.0, 0.5, 0.4147], ["C", 0.1667, 0.8333, 0.4147], ["C", 0.0, 0.0, 0.4147], ["C", 0.1667, 0.3333, 0.4147], ["C", 0.3333, 0.6667, 0.4147], ["C", 0.3333, 0.1667, 0.4147], ["C", 0.5, 0.5, 0.4147], ["C", 0.6667, 0.8333, 0.4147], ["C", 0.5, 1.0, 0.4147], ["C", 0.6667, 0.3333, 0.4147], ["C", 0.8333, 0.6667, 0.4147], ["C", 0.8333, 0.1667, 0.4147], ["Si", 1.0, 0.5, 0.3738], ["Si", 0.1667, 0.8333, 0.3738], ["Si", 0.0, 0.0, 0.3738], ["Si", 0.1667, 0.3333, 0.3738], ["Si", 0.3333, 0.6667, 0.3738], ["Si", 0.3333, 0.1667, 0.3738], ["Si", 0.5, 0.5, 0.3738], ["Si", 0.6667, 0.8333, 0.3738], ["Si", 0.5, 1.0, 0.3738], ["Si", 0.6667, 0.3333, 0.3738], ["Si", 0.8333, 0.6667, 0.3738], ["Si", 0.8333, 0.1667, 0.3738], ["C", 0.1667, 0.6667, 0.3602], ["C", 0.3333, 0.0, 0.3602], ["C", 0.1667, 0.1667, 0.3602], ["C", 0.3333, 0.5, 0.3602], ["C", 0.5, 0.8333, 0.3602], ["C", 0.5, 0.3333, 0.3602], ["C", 0.6667, 0.6667, 0.3602], ["C", 0.8333, 0.0, 0.3602], ["C", 0.6667, 0.1667, 0.3602], ["C", 0.8333, 0.5, 0.3602], ["C", 0.0, 0.8333, 0.3602], ["C", 0.0, 0.3333, 0.3602], ["H", 0.1667, 0.6667, 0.3371], ["H", 0.3333, 0.0, 0.3371], ["H", 0.1667, 0.1667, 0.3371], ["H", 0.3333, 0.5, 0.3371], ["H", 0.5, 0.8333, 0.3371], ["H", 0.5, 0.3333, 0.3371], ["H", 0.6667, 0.6667, 0.3371], ["H", 0.8333, 0.0, 0.3371], ["H", 0.6667, 0.1667, 0.3371], ["H", 0.8333, 0.5, 0.3371], ["H", 0.0, 0.8333, 0.3371], ["H", 0.0, 0.3333, 0.3371], ["Si", 0.0009, 0.5016, 0.9995], ["Si", 0.1653, 0.8329, 0.0016], ["Si", 0.9989, 0.9971, 0.0012], ["Si", 0.1658, 0.3316, 0.0013], ["Si", 0.3323, 0.6638, 0.0006], ["Si", 0.3354, 0.1664, 0.9991], ["Si", 0.5029, 0.5003, 0.9987], ["Si", 0.6691, 0.8331, 0.0017], ["Si", 0.5011, 0.998, 0.0002], ["Si", 0.6698, 0.3334, 0.9976], ["Si", 0.8313, 0.6633, 0.999], ["Si", 0.8339, 0.1659, 0.9985], ["C", 0.1673, 0.6675, 0.0134], ["C", 0.3333, 0.9988, 0.0136], ["C", 0.1671, 0.1649, 0.0131], ["C", 0.3336, 0.4975, 0.0136], ["C", 0.4997, 0.8314, 0.0135], ["C", 0.5019, 0.3326, 0.0121], ["C", 0.6681, 0.665, 0.0139], ["C", 0.835, 0.9998, 0.0144], ["C", 0.6665, 0.1661, 0.0125], ["C", 0.8339, 0.4994, 0.0131], ["C", 0.9981, 0.8304, 0.0134], ["C", 0.0012, 0.3353, 0.0132], ["Si", 0.1666, 0.6666, 0.0544], ["Si", 0.3337, 0.0, 0.0544], ["Si", 0.1668, 0.1665, 0.0543], ["Si", 0.3334, 0.4993, 0.0543], ["Si", 0.4998, 0.833, 0.0544], ["Si", 0.5007, 0.3331, 0.0535], ["Si", 0.6671, 0.6657, 0.0543], ["Si", 0.8338, 0.0002, 0.0545], ["Si", 0.6667, 0.1669, 0.0536], ["Si", 0.8329, 0.4996, 0.0539], ["Si", 0.9988, 0.8323, 0.0545], ["Si", 0.9999, 0.3338, 0.054], ["C", 0.1667, 0.5, 0.0678], ["C", 0.3333, 0.8333, 0.0678], ["C", 0.1667, 1.0, 0.0678], ["C", 0.3333, 0.3333, 0.0678], ["C", 0.5, 0.6667, 0.0678], ["C", 0.5, 0.1667, 0.0678], ["C", 0.6667, 0.5, 0.0678], ["C", 0.8333, 0.8333, 0.0678], ["C", 0.6667, 1.0, 0.0678], ["C", 0.8333, 0.3333, 0.0678], ["C", 0.0, 0.6667, 0.0678], ["C", 0.0, 0.1667, 0.0678], ["Si", 0.1667, 0.5, 0.1086], ["Si", 0.3333, 0.8333, 0.1086], ["Si", 0.1667, 1.0, 0.1086], ["Si", 0.3333, 0.3333, 0.1086], ["Si", 0.5, 0.6667, 0.1086], ["Si", 0.5, 0.1667, 0.1086], ["Si", 0.6667, 0.5, 0.1086], ["Si", 0.8333, 0.8333, 0.1086], ["Si", 0.6667, 1.0, 0.1086], ["Si", 0.8333, 0.3333, 0.1086], ["Si", 0.0, 0.6667, 0.1086], ["Si", 0.0, 0.1667, 0.1086], ["C", 0.1667, 0.6667, 0.1222], ["C", 0.3333, 0.0, 0.1222], ["C", 0.1667, 0.1667, 0.1222], ["C", 0.3333, 0.5, 0.1222], ["C", 0.5, 0.8333, 0.1222], ["C", 0.5, 0.3333, 0.1222], ["C", 0.6667, 0.6667, 0.1222], ["C", 0.8333, 0.0, 0.1222], ["C", 0.6667, 0.1667, 0.1222], ["C", 0.8333, 0.5, 0.1222], ["C", 0.0, 0.8333, 0.1222], ["C", 0.0, 0.3333, 0.1222], ["Si", 0.1667, 0.6667, 0.1629], ["Si", 0.3333, 0.0, 0.1629], ["Si", 0.1667, 0.1667, 0.1629], ["Si", 0.3333, 0.5, 0.1629], ["Si", 0.5, 0.8333, 0.1629], ["Si", 0.5, 0.3333, 0.1629], ["Si", 0.6667, 0.6667, 0.1629], ["Si", 0.8333, 0.0, 0.1629], ["Si", 0.6667, 0.1667, 0.1629], ["Si", 0.8333, 0.5, 0.1629], ["Si", 0.0, 0.8333, 0.1629], ["Si", 0.0, 0.3333, 0.1629], ["C", 1.0, 0.5, 0.1764], ["C", 0.1667, 0.8333, 0.1764], ["C", 0.0, 0.0, 0.1764], ["C", 0.1667, 0.3333, 0.1764], ["C", 0.3333, 0.6667, 0.1764], ["C", 0.3333, 0.1667, 0.1764], ["C", 0.5, 0.5, 0.1764], ["C", 0.6667, 0.8333, 0.1764], ["C", 0.5, 1.0, 0.1764], ["C", 0.6667, 0.3333, 0.1764], ["C", 0.8333, 0.6667, 0.1764], ["C", 0.8333, 0.1667, 0.1764], ["Si", 1.0, 0.5, 0.2172], ["Si", 0.1667, 0.8333, 0.2172], ["Si", 0.0, 0.0, 0.2172], ["Si", 0.1667, 0.3333, 0.2172], ["Si", 0.3333, 0.6667, 0.2172], ["Si", 0.3333, 0.1667, 0.2172], ["Si", 0.5, 0.5, 0.2172], ["Si", 0.6667, 0.8333, 0.2172], ["Si", 0.5, 1.0, 0.2172], ["Si", 0.6667, 0.3333, 0.2172], ["Si", 0.8333, 0.6667, 0.2172], ["Si", 0.8333, 0.1667, 0.2172], ["C", 0.1667, 0.6667, 0.2308], ["C", 0.3333, 0.0, 0.2308], ["C", 0.1667, 0.1667, 0.2308], ["C", 0.3333, 0.5, 0.2308], ["C", 0.5, 0.8333, 0.2308], ["C", 0.5, 0.3333, 0.2308], ["C", 0.6667, 0.6667, 0.2308], ["C", 0.8333, 0.0, 0.2308], ["C", 0.6667, 0.1667, 0.2308], ["C", 0.8333, 0.5, 0.2308], ["C", 0.0, 0.8333, 0.2308], ["C", 0.0, 0.3333, 0.2308], ["H", 0.1667, 0.6667, 0.2539], ["H", 0.3333, 0.0, 0.2539], ["H", 0.1667, 0.1667, 0.2539], ["H", 0.3333, 0.5, 0.2539], ["H", 0.5, 0.8333, 0.2539], ["H", 0.5, 0.3333, 0.2539], ["H", 0.6667, 0.6667, 0.2539], ["H", 0.8333, 0.0, 0.2539], ["H", 0.6667, 0.1667, 0.2539], ["H", 0.8333, 0.5, 0.2539], ["H", 0.0, 0.8333, 0.2539], ["H", 0.0, 0.3333, 0.2539], ["N", 0.9953, 0.4127, 0.7954], ["N", 0.2121, 0.6065, 0.6829], ["Al", 0.5155, 0.1717, 0.6432], ["O", 0.4101, 0.1555, 0.8687], ["Al", 0.3696, 0.5468, 0.8802], ["Al", 0.5121, 0.3001, 0.75], ["Ca", 0.6767, 0.9837, 0.9335], ["N", 0.845, 0.161, 0.963], ["N", 0.1938, 0.1319, 0.6726], ["N", 0.8298, 0.1696, 0.6275], ["Al", 0.3104, 0.6318, 0.7159], ["Al", 0.6776, 0.534, 0.7831], ["N", 0.5042, 0.0091, 0.628], ["Al", 0.0021, 0.1614, 0.9503], ["Al", 0.0711, 0.1531, 0.6969], ["O", 0.3043, 0.9281, 0.9163], ["Al", 0.9672, 0.2323, 0.7805], ["Al", 0.9509, 0.1289, 0.8807], ["N", 0.0139, 0.9289, 0.7795], ["Al", 0.6622, 0.6777, 0.9479], ["O", 0.957, 0.7252, 0.7329], ["Al", 0.3276, 0.1546, 0.7001], ["Al", 0.6593, 0.504, 0.6438], ["N", 0.9066, 0.2685, 0.864], ["Al", 0.6994, 0.7789, 0.8775], ["Al", 0.1928, 0.1047, 0.7834], ["O", 0.4707, 0.6173, 0.7119], ["N", 0.0181, 0.6085, 0.8494], ["O", 0.0079, 0.7958, 0.9095], ["Al", 0.1665, 0.5691, 0.7809], ["Al", 0.9873, 0.1594, 0.6408], ["O", 0.0072, 0.9953, 0.9642], ["Ca", 0.8365, 0.2151, 0.7106], ["O", 0.6146, 0.8949, 0.6783], ["O", 0.6188, 0.257, 0.7268], ["Ca", 0.9558, 0.9337, 0.8298], ["O", 0.3566, 0.122, 0.7688], ["Al", 0.2973, 0.2211, 0.8547], ["Al", 0.3364, 0.9986, 0.9506], ["O", 0.1608, 0.8447, 0.9643], ["Ca", 0.355, 0.8279, 0.6596], ["N", 0.1633, 0.3289, 0.6301], ["Al", 0.453, 0.6017, 0.8275], ["O", 0.9766, 0.4756, 0.6271], ["Al", 0.2319, 0.353, 0.742], ["O", 0.6532, 0.5299, 0.7465], ["O", 0.3144, 0.522, 0.9151], ["O", 0.2623, 0.97, 0.7111], ["N", 0.7572, 0.8242, 0.7257], ["O", 0.8105, 0.6563, 0.6282], ["O", 0.2481, 0.53, 0.751], ["O", 0.6735, 0.8284, 0.9668], ["O", 0.3329, 0.1479, 0.964], ["O", 0.6675, 0.8627, 0.6261], ["O", 0.1589, 0.7306, 0.7754], ["Al", 0.9968, 0.4577, 0.8759], ["Al", 0.4752, 0.4686, 0.6986], ["Al", 0.2171, 0.6766, 0.845], ["O", 0.1703, 0.3259, 0.964], ["Ca", 0.0161, 0.6333, 0.663], ["O", 0.3551, 0.1787, 0.6251], ["Al", 0.7616, 0.6552, 0.7201], ["O", 0.961, 0.1044, 0.9159], ["Al", 0.0705, 0.8848, 0.7114], ["O", 0.2935, 0.6119, 0.8141], ["O", 0.3428, 0.8555, 0.856], ["O", 0.117, 0.1671, 0.8642], ["N", 0.5087, 0.7188, 0.8603], ["O", 0.051, 0.0298, 0.7245], ["Al", 0.1109, 0.9583, 0.649], ["N", 0.1691, 0.8421, 0.6318], ["O", 0.5816, 0.348, 0.7858], ["Al", 0.9174, 0.6573, 0.8832], ["O", 0.8625, 0.1077, 0.7543], ["N", 0.6682, 0.3447, 0.6284], ["O", 0.3145, 0.6407, 0.9653], ["O", 0.997, 0.8314, 0.6777], ["Al", 0.82, 0.3232, 0.6452], ["Ca", 0.1808, 0.6709, 0.9311], ["Al", 0.6363, 0.5187, 0.844], ["N", 0.8334, 0.6675, 0.9598], ["Al", 0.5575, 0.914, 0.8589], ["O", 0.9263, 0.1287, 0.8126], ["N", 0.7752, 0.6712, 0.8637], ["O", 0.2506, 0.1364, 0.8203], ["Al", 0.0033, 0.7526, 0.7711], ["N", 0.894, 0.4927, 0.9051], ["O", 0.4771, 0.2413, 0.676], ["Al", 0.8434, 0.493, 0.945], ["O", 0.002, 0.5215, 0.9639], ["N", 0.3745, 0.3149, 0.7259], ["Ca", 0.7933, 0.8324, 0.6607], ["Ca", 0.488, 0.1644, 0.8146], ["O", 0.1566, 0.2566, 0.7757], ["N", 0.667, 0.5271, 0.6859], ["Al", 0.3331, 0.4926, 0.9506], ["N", 0.7852, 0.9679, 0.8629], ["Al", 0.8006, 0.115, 0.8382], ["Al", 0.59, 0.8109, 0.7122], ["Ca", 0.1257, 0.3403, 0.8316], ["O", 0.9188, 0.1135, 0.6768], ["O", 0.5, 0.4793, 0.6261], ["O", 0.351, 0.433, 0.6708], ["Ca", 0.3529, 0.9278, 0.7502], ["O", 0.6169, 0.0523, 0.8309], ["O", 0.3299, 0.6492, 0.6275], ["O", 0.8639, 0.6088, 0.793], ["O", 0.6632, 0.1693, 0.6699], ["Al", 0.662, 0.0142, 0.6468], ["N", 0.5037, 0.5162, 0.9621], ["O", 0.4837, 0.9866, 0.9644], ["Ca", 0.6839, 0.2704, 0.8806], ["O", 0.5635, 0.0226, 0.8895], ["N", 0.99, 0.9987, 0.6279], ["O", 0.4379, 0.8164, 0.7272], ["Al", 0.8993, 0.9615, 0.7488], ["O", 0.6918, 0.3518, 0.9624], ["O", 0.1954, 0.5303, 0.8687], ["N", 0.4099, 0.432, 0.8525], ["O", 0.0934, 0.2999, 0.7171], ["O", 0.7115, 0.4021, 0.8372], ["O", 0.6666, 0.755, 0.9144], ["Al", 0.2489, 0.5092, 0.6541], ["Al", 0.8965, 0.4947, 0.8181], ["Al", 0.3024, 0.2872, 0.6466], ["O", 0.5995, 0.5956, 0.8102], ["Al", 0.663, 0.3326, 0.6915], ["O", 0.8523, 0.4086, 0.6812], ["Al", 0.3833, 0.9902, 0.8834], ["Al", 0.9954, 0.8356, 0.9453]]}, "definitions": "The barrier for holes is the channel's valence edge less the insulator's, and that for electrons is the insulator's conduction edge less the channel's. By our own rule, the glass's valence edge passes over one filled level for every 20 anions, which in oxides usually puts it 0.2 to 0.7 eV under the highest, and with nitrogen can put it further. Its conduction edge passes over up to as many empty levels that are spread over fewer than ten atoms.", "run_times": ["r²SCAN and HSE06 on the channel's crystal (8 atoms): 8 s on 16 vCPUs (Intel Xeon).", "melt, quench and vibrations of the glass with PET-MAD, 6 runs (122 atoms): 1,854 to 3,709 s each on 4 vCPUs (AMD EPYC).", "r²SCAN relaxation of the glass in the DFT code, 6 runs (122 atoms): 168 to 503 s each on 16 vCPUs (AMD EPYC, Intel Xeon).", "levels of the glass in the DFT code, once with HSE06 and twice with dielectric-dependent PBE0, 6 runs (122 atoms): 201 to 718 s each on 16 vCPUs (Intel Xeon).", "melt and quench of the insulator on the channel with PET-MAD, 10 runs (298 atoms): 1,309 to 1,564 s each on 16 vCPUs (AMD EPYC).", "r²SCAN relaxation of the stack in the DFT code, 10 runs (394 atoms): 174 to 1,010 s each on 16 vCPUs (AMD EPYC, Intel Xeon)."]}